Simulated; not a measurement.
{"series": "HF* → F* + H* on C54-TiSi₂(111)", "what_changes": "the layer that covers the face", "about": "These values are gathered from the members' own records, and the series may have further members that aren't given here. A pair of members is compared in the methods that have both. The methods disagree on it if two put it in opposite orders, each by more than any stated margin, and it's otherwise too close to tell if one is within that margin. Signs are counted likewise. A percentage is null where the mean size is within the margin. Agreement between methods doesn't show that they're right.", "quantities": [{"quantity": "the top above the free molecule, in eV", "methods_and_checks": ["Plane-wave PAW DFT. rev-vdW-DF2 made the structures and vibrations, from starts that learned potentials proposed, and r²SCAN+rVV10, optB88-vdW and RPBE are single points on those structures. optB88-vdW is close kin to rev-vdW-DF2, so their agreement shows little. RPBE has no dispersion, so it binds large fragments too weakly, to the slab and to each other. A star marks what is adsorbed. Energies are electronic, with no zero-point energy unless they say so. PET-MAD ran with D3 dispersion. A covered cell keeps its whole layer, and no barrier to getting through that is counted. Against 15 barriers of small molecules on Ru, Rh, Ir and NiAl, derived from measurements (three are those of functionals that match molecular beams, one of them RPBE), the mean absolute error was 0.41 eV (46% of the mean size) in rev-vdW-DF2, 0.50 (55%) in r²SCAN+rVV10, 0.35 (39%) in optB88-vdW and 0.16 (18%) in RPBE. On average rev-vdW-DF2 put the 7 from the gas 0.56 eV (77%) too low, the 5 splittings on the surface 0.29 eV (31%) too low and the 3 recombinations 0.28 eV (22%) too high. In rev-vdW-DF2, 29 differences between them of over 0.2 eV (0.87 on average) were 58% off, and 86% had the right sign. So rev-vdW-DF2 missed our pass mark (0.2 eV and 25%, with differences under 50% off and 85% right in sign). RPBE met it. Trends between faces are barely tested. No measured case had a halogen, a precursor or a large ligand, or was on Mo or a silicide. That check is of clean faces. Among spectators only two values were checked, water's binding among O on Ru and CO's barrier to burning among O on Rh (with 0.44 of a layer, against the measured 0.5), and the mean absolute error was 0.18 eV (20% of the mean size) in rev-vdW-DF2, 0.33 (37%) in r²SCAN+rVV10, 0.18 (21%) in optB88-vdW and 0.27 (30%) in RPBE. These are too few for a pass."], "members": [{"member": "none", "rev-vdW-DF2": 0.07, "r²SCAN+rVV10": 0.05, "optB88-vdW": 0.06, "RPBE": 0.43}, {"member": "F*, 21 in the cell, or 15.4 a nm²", "note": "Its own record lists doubts. ", "rev-vdW-DF2": 0.27, "r²SCAN+rVV10": 0.12, "optB88-vdW": 0.23, "RPBE": 0.88}], "agreement": {"margin": 0.05, "all methods but RPBE": {"on_each_member's_sign": {"agree": 1, "disagree": 0, "too_close_to_tell": 1}, "on_each_pair's_order": {"agree": 1, "disagree": 0}}, "all methods": {"on_each_member's_sign": {"agree": 1, "disagree": 0, "too_close_to_tell": 1}, "on_each_pair's_order": {"agree": 1, "disagree": 0}}, "r²SCAN+rVV10 against rev-vdW-DF2": {"on_each_member's_sign": {"agree": 1, "disagree": 0, "too_close_to_tell": 1}, "on_each_pair's_order": {"agree": 1, "disagree": 0}, "mean_difference": -0.085, "mean_absolute_difference_as_percent_of_the_mean_size": 50.0, "mean_absolute_difference_in_changes_between_members_as_percent_of_their_mean_size": 65.0}, "optB88-vdW against rev-vdW-DF2": {"on_each_member's_sign": {"agree": 2, "disagree": 0}, "on_each_pair's_order": {"agree": 1, "disagree": 0}, "mean_difference": -0.025, "mean_absolute_difference_as_percent_of_the_mean_size": 14.7, "mean_absolute_difference_in_changes_between_members_as_percent_of_their_mean_size": 15.0}, "RPBE against rev-vdW-DF2": {"on_each_member's_sign": {"agree": 2, "disagree": 0}, "on_each_pair's_order": {"agree": 1, "disagree": 0}, "mean_difference": 0.485, "mean_absolute_difference_as_percent_of_the_mean_size": 285.3, "mean_absolute_difference_in_changes_between_members_as_percent_of_their_mean_size": 125.0}}}]}